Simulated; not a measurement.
{"material": "amorphous SiO₂/largely crystalline HfO₂ with an oxide layer of 75% U and 25% Te", "family": "dipole layers between amorphous silica and largely crystalline hafnia", "design": {"dopant": "Te", "codopant": "U", "share": 75}, "added_cations_1e14_per_cm2": {"Te": 1.81, "U": 5.44}, "method": "Learned potentials made this structure. NEP89 quenched the two films, and PET-MAD relaxed them, and then, with every mass set to 25 u, melted the middle of the stack at 5000 K, held it at 3200 K for 4.5 ps, cooled it to 1400 K in 9 ps and then to 100 K, and relaxed it. r²SCAN at 500 eV (PAW, Γ point, dipole correction) then relaxed it for up to 12 steps, towards 0.12 eV/Å. Atoms tagged 0 stayed where the potentials put them, and those tagged 2 moved as one body. The undoped stacks' and crystalline oxides' values were calculated beforehand in the DFT code, with the same PAW files. A threshold shift is the vacuum step of a blank, which is the same stack with a layer of HfO₂, less this stack's.", "check_against_measurements": "This method missed its check: for six elements, differences between mean shifts were 0.32 V off, where 0.25 was allowed and predicting no change gives 0.44. That supports a large change's direction, and not its size. The other quantities are unchecked. No measured shift was compared for Te. No measured shift was compared for U.", "limits": "There is no silicon channel, gate metal or fixed charge, and the layer was put at the interface by hand. The potentials have no explicit long-range electrostatics. PET-MAD's energies favour large dipoles more than r²SCAN's do, so it probably exaggerates differences between layers. The slab's free faces can set its gap. The melt's height is fixed by an assumed volume for each oxide, which the added thickness mostly repeats.", "note": "This is one small glass. Its step scatters from glass to glass by 0.6 to 1.2 V, depending on the layer, so only the mean of many is a prediction. A state's shares are as the DFT code divides it among the atoms, and another division would give other shares.", "zero_of_the_shifts": "The blank only adds HfO₂ to HfO₂, which should shift nothing, yet its vacuum step lies 0.26 ± 0.05 V from that of the stack with no layer, for an unknown cause. So the zero of these shifts is unsure by about that much, and those from the blank were mostly more negative than the measured ones.", "threshold_shift_of_all_cells_V": {"mean": -0.305, "standard_error": 0.071, "cells": 121, "mean_from_the_stack_with_no_layer": -0.029}, "r2SCAN": {"vacuum_step_hafnia_less_silica_eV": 0.032, "slab_gap_eV": 1.338, "highest_filled_state_shares": {"O": 0.95, "Si": 0.0, "Hf": 0.05, "U": 0.0, "Te": 0.0}, "lowest_empty_state_shares": {"O": 0.11, "Si": 0.0, "Hf": 0.01, "U": 0.88, "Te": 0.0}, "threshold_shift_V": -1.857, "largest_force_left_eV_per_angstrom": 0.191, "dopants": {"Te": {"effective_coordination_number": 2.99, "oxygen_bond_angstrom": 1.895, "share_of_its_oxygens_on_Si": 0.5, "share_of_its_oxygens_on_Hf": 0.5}, "U": {"effective_coordination_number": 4.46, "oxygen_bond_angstrom": 2.014, "share_of_its_oxygens_on_Si": 0.15, "share_of_its_oxygens_on_Hf": 0.5}}, "Si_O_Si_bridges": 44, "oxygens_on_one_Si": 8, "O_O_bonds": 0}, "structure_from_the_learned_potentials": {"cell_angstrom": [10.5, 10.5, 30.0], "elements": "O Si O O O O O O Si Si O O O Si O O O Si O O Si O O O Si Si O Si Si Si Si O O O O O O Si Si O Si O Si O O O O O Si Si O O O Si O O O Si O O Si O Si O O Si Si O O O O O Hf O O O Hf O O O O O O O O O Hf O Hf O O O O O O O Hf O O O O O Hf O Hf O O O Hf O Hf Hf Hf O O O Hf O Hf Hf O O O Hf Hf O Hf O Hf O O Hf O O O Hf O Hf Hf Hf O Hf O O O O U O O O O O O Te U O O U U O U O Te U O O O O O O O O O O", "tags": "110000110001111101010001101100011000100010010101110001001001010101101000212111222211222212122122111221111212222212121111211221222122111112122111111111111111111111111111111111", "positions_angstrom": [[9.81, 3.963, 12.014], [0.691, 1.223, 9.012], [7.84, 9.416, 5.469], [8.157, 5.403, 7.259], [1.144, 0.239, 5.716], [3.814, 4.537, 5.457], [4.821, 0.035, 10.082], [7.115, 0.761, 9.314], [5.002, 1.686, 5.992], [2.759, 5.348, 6.419], [5.724, 2.92, 5.246], [3.263, 1.725, 11.398], [3.926, 7.977, 11.204], [6.275, 10.401, 13.439], [9.226, 9.566, 16.825], [6.088, 6.703, 11.91], [7.448, 3.324, 8.767], [8.936, 5.115, 11.15], [1.737, 1.59, 7.838], [3.287, 3.079, 17.481], [8.158, 5.497, 5.631], [0.932, 2.723, 5.518], [3.029, 6.828, 5.838], [9.323, 5.005, 9.585], [10.2, 7.952, 11.421], [9.995, 9.21, 8.522], [9.746, 8.6, 9.987], [2.027, 0.713, 11.586], [6.322, 9.556, 6.035], [4.019, 7.942, 6.454], [8.679, 4.283, 8.309], [5.305, 5.507, 9.779], [9.39, 6.55, 11.666], [1.177, 5.092, 6.318], [6.14, 9.698, 7.653], [0.122, 8.522, 5.473], [2.465, 9.862, 12.282], [4.744, 5.787, 8.316], [5.435, 4.437, 5.7], [9.903, 0.354, 8.571], [5.867, 5.224, 11.299], [5.652, 0.36, 5.375], [0.051, 3.935, 6.096], [4.905, 4.321, 12.188], [9.838, 3.474, 7.491], [5.431, 2.527, 10.149], [8.956, 8.503, 7.509], [1.451, 0.332, 10.126], [2.584, 8.238, 12.083], [6.354, 2.157, 8.856], [4.578, 7.365, 7.89], [5.369, 8.294, 5.622], [9.338, 4.465, 5.142], [5.541, 8.104, 11.372], [8.583, 6.984, 5.231], [2.973, 9.179, 6.363], [0.047, 2.466, 9.907], [1.333, 9.26, 6.32], [5.412, 1.902, 7.537], [0.834, 1.548, 12.406], [9.041, 8.372, 5.887], [6.35, 8.529, 9.992], [1.845, 1.586, 6.218], [9.889, 8.91, 12.662], [5.596, 4.886, 7.262], [4.794, 1.347, 11.069], [6.124, 9.939, 9.24], [3.397, 1.702, 5.809], [1.298, 7.67, 11.272], [3.217, 5.222, 8.002], [0.969, 8.95, 7.877], [6.674, 5.241, 5.002], [6.423, 7.966, 24.572], [7.723, 8.218, 14.996], [10.38, 6.227, 24.945], [7.015, 1.38, 19.709], [7.954, 9.734, 19.434], [1.646, 4.301, 19.824], [2.322, 9.723, 24.993], [5.126, 9.715, 24.942], [2.64, 4.468, 23.169], [10.421, 4.479, 22.982], [8.521, 6.448, 16.93], [8.69, 2.121, 17.306], [2.322, 6.217, 24.986], [7.896, 0.969, 23.181], [6.422, 0.966, 24.569], [7.568, 9.72, 24.998], [10.373, 4.67, 20.827], [10.427, 0.97, 22.985], [5.808, 4.107, 16.521], [10.372, 2.73, 24.936], [2.646, 0.968, 23.177], [4.084, 4.876, 19.093], [5.177, 7.96, 22.984], [7.899, 7.973, 23.188], [5.122, 7.967, 20.897], [9.165, 6.245, 21.408], [4.112, 0.943, 19.156], [5.169, 4.465, 22.976], [2.316, 2.722, 24.987], [4.155, 2.578, 21.223], [5.284, 0.872, 20.847], [1.707, 1.51, 19.986], [2.688, 9.936, 19.379], [10.429, 7.984, 22.993], [6.77, 3.481, 14.04], [7.893, 4.474, 23.176], [3.76, 6.217, 23.459], [7.563, 2.719, 24.987], [9.011, 6.223, 23.472], [1.172, 4.472, 24.565], [3.112, 2.946, 19.534], [5.175, 0.962, 22.981], [1.589, 10.387, 17.733], [5.125, 6.211, 24.937], [7.544, 6.061, 18.771], [2.847, 6.45, 17.274], [10.362, 7.894, 20.813], [2.671, 6.251, 19.788], [5.121, 2.718, 24.934], [9.688, 2.742, 21.215], [4.562, 7.426, 15.366], [1.178, 7.973, 24.575], [1.173, 0.972, 24.57], [1.172, 6.341, 21.166], [3.762, 9.718, 23.464], [7.568, 6.216, 24.996], [9.006, 2.723, 23.462], [6.537, 6.843, 20.228], [10.378, 9.731, 24.956], [3.756, 2.719, 23.458], [1.049, 7.476, 18.957], [9.581, 5.328, 19.046], [3.942, 9.86, 21.3], [10.253, 0.714, 17.194], [1.187, 9.545, 20.676], [6.418, 4.467, 24.564], [0.039, 0.878, 20.872], [9.015, 9.723, 23.476], [2.647, 7.971, 23.18], [5.914, 8.642, 16.413], [3.964, 4.902, 15.011], [0.536, 5.267, 16.466], [10.274, 0.363, 14.93], [7.405, 4.652, 11.286], [2.945, 1.435, 16.205], [7.832, 0.251, 13.579], [2.598, 7.638, 13.568], [0.792, 8.145, 15.724], [7.157, 4.075, 18.898], [6.442, 9.608, 20.774], [6.017, 6.791, 17.505], [9.717, 2.121, 11.616], [10.381, 6.666, 17.438], [5.526, 1.183, 12.559], [5.693, 9.994, 14.874], [2.801, 8.287, 15.576], [4.383, 5.255, 16.956], [6.732, 9.627, 17.902], [9.191, 9.368, 14.71], [8.93, 7.939, 19.218], [6.976, 2.413, 18.021], [4.995, 3.244, 14.094], [9.196, 9.701, 21.33], [3.233, 2.617, 14.139], [5.955, 9.195, 12.44], [3.878, 6.389, 21.363], [1.108, 2.027, 16.349], [4.81, 1.651, 15.87], [9.596, 0.47, 19.129], [2.596, 10.346, 14.99], [3.646, 8.104, 19.45], [3.978, 9.271, 16.982]]}, "structure_after_r2SCAN": {"cell_angstrom": [10.5, 10.5, 30.0], "elements": "O Si O O O O O O Si Si O O O Si O O O Si O O Si O O O Si Si O Si Si Si Si O O O O O O Si Si O Si O Si O O O O O Si Si O O O Si O O O Si O O Si O Si O O Si Si O O O O O Hf O O O Hf O O O O O O O O O Hf O Hf O O O O O O O Hf O O O O O Hf O Hf O O O Hf O Hf Hf Hf O O O Hf O Hf Hf O O O Hf Hf O Hf O Hf O O Hf O O O Hf O Hf Hf Hf O Hf O O O O U O O O O O O Te U O O U U O U O Te U O O O O O O O O O O", "tags": "110000110001111101010001101100011000100010010101110001001001010101101000212111222211222212122122111221111212222212121111211221222122111112122111111111111111111111111111111111", "positions_angstrom": [[9.846, 4.056, 11.971], [0.666, 1.256, 9.009], [7.84, 9.416, 5.469], [8.157, 5.403, 7.259], [1.144, 0.239, 5.716], [3.814, 4.537, 5.457], [4.784, 0.143, 10.063], [7.097, 0.788, 9.316], [5.002, 1.686, 5.992], [2.759, 5.348, 6.419], [5.724, 2.92, 5.246], [3.259, 1.904, 11.365], [3.971, 8.126, 11.394], [6.338, 10.644, 13.368], [8.919, 10.478, 16.687], [6.142, 6.818, 11.932], [7.448, 3.324, 8.767], [8.997, 5.219, 11.12], [1.737, 1.59, 7.838], [3.353, 3.769, 17.282], [8.158, 5.497, 5.631], [0.932, 2.723, 5.518], [3.029, 6.828, 5.838], [9.349, 5.049, 9.549], [10.228, 8.07, 11.484], [9.995, 9.21, 8.522], [9.794, 8.647, 10.009], [2.037, 0.889, 11.578], [6.322, 9.556, 6.035], [4.019, 7.942, 6.454], [8.679, 4.283, 8.309], [5.328, 5.594, 9.775], [9.464, 6.635, 11.66], [1.177, 5.092, 6.318], [6.14, 9.698, 7.653], [0.122, 8.522, 5.473], [2.501, 10.072, 12.305], [4.744, 5.787, 8.316], [5.435, 4.437, 5.7], [9.903, 0.354, 8.571], [5.932, 5.356, 11.278], [5.652, 0.36, 5.375], [0.051, 3.935, 6.096], [4.987, 4.442, 12.169], [9.838, 3.474, 7.491], [5.417, 2.632, 10.091], [8.956, 8.503, 7.509], [1.452, 0.427, 10.144], [2.605, 8.449, 12.21], [6.347, 2.178, 8.846], [4.578, 7.365, 7.89], [5.369, 8.294, 5.622], [9.338, 4.465, 5.142], [5.59, 8.238, 11.452], [8.583, 6.984, 5.231], [2.973, 9.179, 6.363], [-0.019, 2.496, 9.871], [1.333, 9.26, 6.32], [5.412, 1.902, 7.537], [0.852, 1.738, 12.368], [9.041, 8.372, 5.887], [6.292, 8.598, 10.003], [1.845, 1.586, 6.218], [9.851, 9.034, 12.706], [5.596, 4.886, 7.262], [4.776, 1.485, 11.034], [6.076, 9.994, 9.238], [3.397, 1.702, 5.809], [1.34, 7.827, 11.415], [3.217, 5.222, 8.002], [0.969, 8.95, 7.877], [6.674, 5.241, 5.002], [6.506, 8.758, 24.4], [7.664, 8.695, 15.034], [10.462, 7.019, 24.773], [7.096, 2.155, 19.535], [7.975, 10.489, 19.323], [1.735, 5.092, 19.574], [2.404, 10.515, 24.821], [5.209, 10.506, 24.77], [2.723, 5.26, 22.997], [10.503, 5.271, 22.81], [8.879, 7.342, 16.969], [8.908, 2.989, 17.177], [2.405, 7.009, 24.814], [7.979, 1.761, 23.009], [6.505, 1.758, 24.397], [7.651, 10.511, 24.826], [10.499, 5.417, 20.697], [10.51, 1.762, 22.813], [5.907, 4.552, 16.217], [10.455, 3.522, 24.764], [2.728, 1.76, 23.005], [4.177, 5.643, 18.808], [5.26, 8.752, 22.812], [7.981, 8.765, 23.016], [5.196, 8.752, 20.717], [9.244, 6.968, 21.201], [4.182, 1.728, 18.969], [5.252, 5.257, 22.804], [2.399, 3.514, 24.815], [4.225, 3.375, 21.032], [5.369, 1.669, 20.689], [1.771, 2.277, 19.803], [2.765, 10.712, 19.283], [10.511, 8.776, 22.821], [6.97, 3.689, 13.899], [7.975, 5.266, 23.004], [3.843, 7.009, 23.287], [7.646, 3.511, 24.815], [9.093, 7.015, 23.3], [1.255, 5.263, 24.393], [3.183, 3.676, 19.357], [5.258, 1.754, 22.809], [1.638, 11.094, 17.569], [5.208, 7.002, 24.765], [7.77, 6.864, 18.669], [2.668, 7.029, 17.08], [10.396, 8.66, 20.646], [2.744, 7.023, 19.632], [5.204, 3.51, 24.762], [9.776, 3.506, 21.041], [4.538, 7.894, 15.524], [1.261, 8.765, 24.403], [1.256, 1.764, 24.398], [1.268, 7.121, 21.006], [3.844, 10.51, 23.292], [7.651, 7.008, 24.824], [9.088, 3.515, 23.29], [6.542, 7.62, 20.0], [10.461, 10.523, 24.784], [3.839, 3.511, 23.286], [0.928, 8.051, 18.726], [9.668, 5.864, 18.891], [3.994, 10.665, 21.1], [10.249, 1.432, 17.006], [1.234, 10.29, 20.477], [6.501, 5.259, 24.392], [0.086, 1.647, 20.702], [9.097, 10.515, 23.304], [2.729, 8.763, 23.008], [5.998, 9.14, 16.363], [4.062, 5.409, 14.899], [0.371, 5.527, 15.958], [10.386, 0.689, 14.806], [7.457, 4.785, 11.231], [3.014, 1.961, 16.168], [7.894, 0.534, 13.548], [2.613, 8.0, 13.75], [0.714, 8.608, 15.761], [7.22, 4.844, 18.67], [6.51, 10.417, 20.71], [6.195, 7.242, 17.294], [9.715, 2.228, 11.61], [10.793, 6.805, 17.219], [5.567, 1.362, 12.473], [5.629, 10.381, 14.766], [2.779, 8.918, 15.639], [4.498, 5.855, 16.742], [6.594, 10.074, 17.957], [9.243, 9.716, 14.754], [8.873, 8.717, 19.264], [7.144, 3.187, 17.84], [5.204, 3.583, 14.14], [9.268, 10.518, 21.17], [3.398, 3.032, 14.176], [6.138, 9.354, 12.433], [3.971, 7.158, 21.171], [1.207, 2.618, 16.089], [4.9, 2.078, 15.899], [9.675, 1.194, 18.943], [2.588, 10.82, 14.907], [3.658, 8.859, 19.267], [3.974, 9.982, 16.874]]}, "run_times": ["melt and quench of 2 cells with the learned potential PET-MAD, 64 runs (174 atoms): 2,227 to 6,177 s each on 4 vCPUs (AMD EPYC, Intel Xeon).", "r²SCAN relaxation, 127 runs (174 atoms): 573 to 6,241 s each on 16 vCPUs (AMD EPYC, Intel Xeon).", "HSE06 single point, 4 runs (174 atoms): 844 to 1,177 s each on 16 vCPUs (AMD EPYC)."]}